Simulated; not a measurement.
{"material": "amorphous SiO₂/largely crystalline HfO₂ with an oxide layer of 75% Ta and 25% Lu", "family": "dipole layers between amorphous silica and largely crystalline hafnia", "design": {"dopant": "Lu", "codopant": "Ta", "share": 75}, "added_cations_1e14_per_cm2": {"Lu": 1.81, "Ta": 5.44}, "method": "Learned potentials made this structure. NEP89 quenched the two films, and PET-MAD relaxed them, and then, with every mass set to 25 u, melted the middle of the stack at 5000 K, held it at 3200 K for 4.5 ps, cooled it to 1400 K in 9 ps and then to 100 K, and relaxed it. r²SCAN at 500 eV (PAW, Γ point, dipole correction) then relaxed it for up to 12 steps, towards 0.12 eV/Å. Atoms tagged 0 stayed where the potentials put them, and those tagged 2 moved as one body. The undoped stacks' and crystalline oxides' values were calculated beforehand in the DFT code, with the same PAW files. A threshold shift is the vacuum step of a blank, which is the same stack with a layer of HfO₂, less this stack's.", "check_against_measurements": "This method missed its check: for six elements, differences between mean shifts were 0.32 V off, where 0.25 was allowed and predicting no change gives 0.44. That supports a large change's direction, and not its size. The other quantities are unchecked. No measured shift was compared for Lu.", "limits": "There is no silicon channel, gate metal or fixed charge, and the layer was put at the interface by hand. The potentials have no explicit long-range electrostatics. PET-MAD's energies favour large dipoles more than r²SCAN's do, so it probably exaggerates differences between layers. The slab's free faces can set its gap. The melt's height is fixed by an assumed volume for each oxide, which the added thickness mostly repeats.", "note": "This is one small glass. Its step scatters from glass to glass by 0.6 to 1.2 V, depending on the layer, so only the mean of many is a prediction. A state's shares are as the DFT code divides it among the atoms, and another division would give other shares.", "zero_of_the_shifts": "The blank only adds HfO₂ to HfO₂, which should shift nothing, yet its vacuum step lies 0.26 ± 0.05 V from that of the stack with no layer, for an unknown cause. So the zero of these shifts is unsure by about that much, and those from the blank were mostly more negative than the measured ones.", "threshold_shift_of_all_cells_V": {"mean": 0.035, "standard_error": 0.078, "cells": 127, "mean_from_the_stack_with_no_layer": 0.296}, "r2SCAN": {"vacuum_step_hafnia_less_silica_eV": -1.734, "slab_gap_eV": 3.746, "highest_filled_state_shares": {"O": 0.93, "Si": 0.03, "Hf": 0.0, "Ta": 0.0, "Lu": 0.04}, "lowest_empty_state_shares": {"O": 0.34, "Si": 0.0, "Hf": 0.08, "Ta": 0.57, "Lu": 0.01}, "threshold_shift_V": -0.057, "largest_force_left_eV_per_angstrom": 0.075, "dopants": {"Lu": {"effective_coordination_number": 4.96, "oxygen_bond_angstrom": 2.205, "share_of_its_oxygens_on_Si": 0.67, "share_of_its_oxygens_on_Hf": 0.17}, "Ta": {"effective_coordination_number": 5.04, "oxygen_bond_angstrom": 1.944, "share_of_its_oxygens_on_Si": 0.38, "share_of_its_oxygens_on_Hf": 0.38}}, "Si_O_Si_bridges": 41, "oxygens_on_one_Si": 14, "O_O_bonds": 0}, "structure_from_the_learned_potentials": {"cell_angstrom": [10.5, 10.5, 30.0], "elements": "O O Si O Si O Si O O O O Si O Si O O Si O O O O O O Si O O O O Si O O O Si Si Si O O Si O O Si O Si O O Si Si O O Si O Si Si O Si Si O O O O O O O O O O O Si O O Si Si Hf O O Hf O Hf Hf O O O O O O Hf O Hf O O O O O Hf Hf O Hf Hf O O Hf Hf O O Hf Hf Hf O O Hf O Hf O O O O O O Hf Hf O O O Hf O Hf O O O O O O O O O O O O Hf O O O Hf Hf Ta O O O Lu Lu O O O O Ta O O O Ta O O Ta O O O O Ta O O Ta", "tags": "11100011000100101010111111001111011110100100110001010000101110011011010122222211221222221121222212211121121121211122221212121121112111112112112111111111111111111111111111", "positions_angstrom": [[6.484, 3.251, 13.589], [3.517, 5.817, 9.955], [0.992, 7.217, 11.597], [10.055, 2.446, 9.182], [4.059, 4.326, 6.232], [10.076, 6.903, 8.024], [1.529, 8.992, 14.041], [6.731, 6.385, 18.92], [9.13, 8.247, 6.146], [6.52, 6.773, 7.987], [8.006, 0.011, 6.078], [5.216, 0.193, 11.443], [5.602, 4.932, 6.166], [1.937, 6.441, 5.924], [1.232, 7.536, 9.997], [5.473, 0.71, 6.815], [4.83, 6.56, 10.506], [7.048, 4.171, 8.219], [7.493, 6.627, 12.537], [9.766, 10.467, 7.93], [9.094, 0.274, 10.375], [5.344, 7.949, 9.837], [4.028, 0.309, 10.359], [3.257, 1.546, 9.68], [3.899, 3.056, 9.844], [7.952, 8.258, 10.153], [3.003, 5.303, 5.386], [2.064, 6.485, 7.55], [7.986, 9.738, 10.931], [4.404, 4.152, 12.416], [1.559, 4.13, 9.436], [4.778, 6.933, 12.084], [3.913, 1.186, 6.659], [8.742, 5.707, 11.942], [7.058, 4.381, 9.888], [6.595, 0.019, 10.639], [1.979, 6.15, 12.237], [9.46, 9.825, 6.44], [5.999, 5.527, 10.22], [7.665, 1.368, 8.272], [1.809, 9.397, 6.182], [8.435, 5.026, 10.473], [6.841, 5.403, 7.164], [6.835, 9.361, 8.191], [8.004, 9.39, 12.524], [0.772, 2.888, 10.123], [6.793, 7.977, 9.046], [0.389, 10.054, 5.657], [3.007, 0.001, 5.949], [5.598, 3.112, 12.215], [3.948, 2.685, 5.94], [3.147, 4.403, 9.258], [1.074, 7.456, 8.385], [0.328, 6.162, 5.62], [9.141, 1.09, 8.947], [9.542, 6.713, 6.498], [0.85, 3.63, 13.898], [3.537, 4.511, 7.713], [6.591, 3.18, 10.883], [5.13, 1.556, 12.28], [9.957, 6.734, 11.754], [3.166, 1.264, 8.104], [1.465, 8.93, 7.745], [0.156, 3.319, 11.499], [1.15, 8.599, 12.518], [2.218, 7.992, 5.42], [9.454, 1.804, 13.381], [6.126, 2.576, 15.003], [8.254, 5.712, 6.384], [1.77, 1.621, 10.296], [6.946, 0.243, 7.321], [10.055, 3.234, 12.981], [9.888, 8.774, 24.176], [2.884, 2.276, 22.607], [8.133, 4.68, 24.603], [8.137, 0.866, 23.088], [9.882, 2.279, 22.604], [4.635, 0.866, 23.091], [1.094, 4.843, 19.447], [8.174, 1.03, 20.948], [2.885, 7.524, 22.591], [1.136, 9.918, 24.608], [6.215, 0.547, 18.96], [8.139, 9.923, 24.609], [9.886, 4.997, 22.788], [6.387, 8.775, 24.18], [6.385, 10.251, 22.799], [1.138, 6.112, 23.071], [4.648, 1.953, 15.05], [2.454, 6.435, 18.588], [4.633, 9.922, 24.614], [7.982, 8.874, 20.206], [9.891, 7.525, 22.588], [2.887, 3.53, 24.189], [6.386, 3.533, 24.184], [8.134, 2.237, 24.56], [2.896, 1.902, 20.415], [9.884, 3.531, 24.186], [9.888, 10.251, 22.792], [9.891, 3.707, 19.956], [4.604, 10.094, 18.268], [8.005, 4.984, 19.51], [4.638, 2.235, 24.564], [4.67, 1.189, 21.036], [6.239, 7.558, 20.38], [1.136, 0.865, 23.086], [9.892, 1.748, 20.239], [4.445, 8.673, 19.718], [1.136, 7.476, 24.547], [9.822, 7.811, 20.294], [1.136, 4.674, 24.604], [9.433, 6.506, 17.03], [10.113, 0.29, 18.847], [4.602, 6.464, 20.972], [6.386, 4.998, 22.783], [8.139, 7.482, 24.542], [6.381, 2.277, 22.604], [2.888, 4.995, 22.79], [2.798, 7.486, 20.384], [8.137, 6.115, 23.069], [9.885, 6.165, 19.031], [4.638, 4.679, 24.605], [6.577, 3.739, 19.976], [2.886, 8.773, 24.179], [1.146, 1.119, 20.939], [8.085, 10.13, 18.479], [1.132, 2.232, 24.561], [2.558, 3.742, 20.108], [9.865, 2.786, 16.048], [4.291, 7.53, 16.865], [6.388, 7.528, 22.59], [4.679, 10.143, 16.276], [9.349, 8.422, 18.157], [1.147, 4.105, 17.665], [8.213, 1.957, 18.478], [7.371, 1.548, 15.403], [4.64, 7.481, 24.542], [2.166, 10.184, 16.856], [6.436, 1.905, 20.46], [2.886, 10.249, 22.795], [1.181, 6.233, 20.974], [0.194, 9.481, 14.892], [4.637, 6.114, 23.07], [0.247, 9.649, 17.099], [2.558, 6.859, 16.589], [8.166, 6.355, 20.996], [2.542, 10.313, 14.055], [5.33, 7.066, 14.478], [8.747, 0.1, 14.33], [3.541, 5.724, 13.437], [7.623, 6.909, 16.235], [6.871, 9.019, 14.709], [2.699, 5.238, 15.635], [8.92, 10.387, 16.57], [8.187, 2.83, 16.816], [9.02, 4.516, 13.009], [10.436, 5.488, 15.717], [2.14, 2.241, 15.884], [6.13, 7.974, 16.118], [0.804, 7.656, 16.912], [2.363, 7.782, 14.809], [3.211, 0.725, 15.554], [8.514, 4.609, 17.536], [1.136, 8.629, 20.113], [5.182, 9.445, 12.484], [3.445, 1.111, 18.694], [1.025, 3.85, 15.78], [6.477, 3.596, 16.242], [6.518, 8.951, 17.716], [6.28, 7.991, 13.064]]}, "structure_after_r2SCAN": {"cell_angstrom": [10.5, 10.5, 30.0], "elements": "O O Si O Si O Si O O O O Si O Si O O Si O O O O O O Si O O O O Si O O O Si Si Si O O Si O O Si O Si O O Si Si O O Si O Si Si O Si Si O O O O O O O O O O O Si O O Si Si Hf O O Hf O Hf Hf O O O O O O Hf O Hf O O O O O Hf Hf O Hf Hf O O Hf Hf O O Hf Hf Hf O O Hf O Hf O O O O O O Hf Hf O O O Hf O Hf O O O O O O O O O O O O Hf O O O Hf Hf Ta O O O Lu Lu O O O O Ta O O O Ta O O Ta O O O O Ta O O Ta", "tags": "11100011000100101010111111001111011110100100110001010000101110011011010122222211221222221121222212211121121121211122221212121121112111112112112111111111111111111111111111", "positions_angstrom": [[6.593, 3.08, 13.613], [3.565, 5.786, 9.957], [1.049, 7.137, 11.593], [10.055, 2.446, 9.182], [4.059, 4.326, 6.232], [10.076, 6.903, 8.024], [1.653, 8.842, 14.064], [6.966, 6.156, 18.925], [9.13, 8.247, 6.146], [6.52, 6.773, 7.987], [8.006, 0.011, 6.078], [5.228, 0.172, 11.437], [5.602, 4.932, 6.166], [1.937, 6.441, 5.924], [1.249, 7.504, 10.0], [5.473, 0.71, 6.815], [4.867, 6.542, 10.508], [7.048, 4.171, 8.219], [7.549, 6.584, 12.529], [9.766, 10.467, 7.93], [9.111, 0.262, 10.37], [5.346, 7.941, 9.836], [4.044, 0.277, 10.346], [3.269, 1.525, 9.682], [3.916, 3.033, 9.855], [7.954, 8.251, 10.154], [3.003, 5.303, 5.386], [2.064, 6.485, 7.55], [8.002, 9.732, 10.923], [4.534, 4.142, 12.494], [1.579, 4.111, 9.453], [4.833, 6.922, 12.088], [3.913, 1.186, 6.659], [8.79, 5.643, 11.943], [7.087, 4.365, 9.891], [6.622, 0.029, 10.651], [2.045, 6.06, 12.202], [9.46, 9.825, 6.44], [6.058, 5.534, 10.239], [7.665, 1.368, 8.272], [1.809, 9.397, 6.182], [8.478, 4.989, 10.468], [6.841, 5.403, 7.164], [6.835, 9.361, 8.191], [8.037, 9.346, 12.51], [0.785, 2.863, 10.12], [6.793, 7.977, 9.046], [0.389, 10.054, 5.657], [3.007, 0.001, 5.949], [5.675, 3.058, 12.25], [3.948, 2.685, 5.94], [3.166, 4.378, 9.262], [1.074, 7.456, 8.385], [0.328, 6.162, 5.62], [9.141, 1.09, 8.947], [9.542, 6.713, 6.498], [0.837, 3.473, 13.904], [3.537, 4.511, 7.713], [6.631, 3.167, 10.899], [5.11, 1.537, 12.263], [10.016, 6.662, 11.792], [3.166, 1.264, 8.104], [1.465, 8.93, 7.745], [0.16, 3.269, 11.501], [1.242, 8.498, 12.54], [2.218, 7.992, 5.42], [9.439, 1.704, 13.35], [6.267, 2.425, 15.041], [8.254, 5.712, 6.384], [1.78, 1.596, 10.294], [6.946, 0.243, 7.321], [10.038, 3.14, 12.968], [10.118, 8.516, 24.19], [3.114, 2.018, 22.621], [8.363, 4.422, 24.616], [8.366, 0.608, 23.101], [10.112, 2.02, 22.618], [4.865, 0.608, 23.104], [1.297, 4.611, 19.431], [8.382, 0.791, 20.957], [3.114, 7.266, 22.604], [1.366, 9.66, 24.622], [6.4, 0.354, 18.968], [8.369, 9.664, 24.622], [10.116, 4.739, 22.802], [6.616, 8.517, 24.194], [6.614, 9.993, 22.812], [1.367, 5.854, 23.084], [4.817, 1.751, 15.118], [2.633, 6.204, 18.594], [4.862, 9.664, 24.627], [8.18, 8.637, 20.26], [10.121, 7.266, 22.602], [3.116, 3.272, 24.202], [6.615, 3.275, 24.197], [8.363, 1.978, 24.573], [3.111, 1.667, 20.428], [10.114, 3.272, 24.2], [10.117, 9.993, 22.806], [10.105, 3.49, 19.979], [4.804, 9.856, 18.307], [8.228, 4.738, 19.516], [4.867, 1.976, 24.578], [4.895, 0.966, 21.049], [6.45, 7.312, 20.381], [1.366, 0.607, 23.1], [10.102, 1.538, 20.276], [4.632, 8.439, 19.763], [1.365, 7.218, 24.56], [10.023, 7.563, 20.316], [1.366, 4.416, 24.618], [9.562, 6.321, 17.035], [10.285, 0.091, 18.874], [4.826, 6.212, 20.982], [6.616, 4.74, 22.796], [8.368, 7.224, 24.555], [6.611, 2.019, 22.617], [3.117, 4.736, 22.804], [3.013, 7.229, 20.407], [8.366, 5.857, 23.082], [10.09, 5.954, 19.025], [4.867, 4.421, 24.618], [6.788, 3.553, 20.078], [3.115, 8.515, 24.192], [1.363, 0.886, 20.947], [8.25, 9.918, 18.545], [1.361, 1.973, 24.574], [2.76, 3.492, 20.07], [10.023, 2.586, 16.077], [4.406, 7.37, 16.886], [6.618, 7.269, 22.603], [4.833, 9.908, 16.307], [9.51, 8.224, 18.186], [1.276, 3.91, 17.641], [8.378, 1.811, 18.551], [7.506, 1.382, 15.429], [4.869, 7.223, 24.555], [2.277, 10.055, 16.879], [6.658, 1.702, 20.471], [3.115, 9.991, 22.808], [1.41, 5.963, 20.991], [0.321, 9.334, 14.923], [4.866, 5.855, 23.083], [0.374, 9.476, 17.119], [2.686, 6.664, 16.615], [8.396, 6.101, 21.01], [2.693, 10.14, 14.094], [5.434, 7.014, 14.483], [8.852, -0.039, 14.357], [3.61, 5.719, 13.453], [7.77, 6.809, 16.208], [6.993, 8.93, 14.722], [2.838, 5.064, 15.626], [9.028, 10.217, 16.624], [8.348, 2.62, 16.845], [9.029, 4.444, 13.017], [10.61, 5.35, 15.733], [2.307, 2.094, 15.813], [6.256, 7.859, 16.116], [0.973, 7.496, 16.959], [2.47, 7.603, 14.806], [3.364, 0.537, 15.598], [8.683, 4.423, 17.529], [1.343, 8.374, 20.161], [5.244, 9.422, 12.481], [3.653, 0.884, 18.701], [1.176, 3.676, 15.747], [6.64, 3.43, 16.28], [6.666, 8.723, 17.793], [6.354, 7.962, 13.048]]}, "run_times": ["melt and quench of 2 cells with the learned potential PET-MAD, 64 runs (170 atoms): 3,289 to 6,056 s each on 4 vCPUs (AMD EPYC, Intel Xeon).", "r²SCAN relaxation, 127 runs (170 atoms): 133 to 1,243 s each on 16 vCPUs (AMD EPYC, Intel Xeon).", "HSE06 single point, 4 runs (170 atoms): 658 to 1,104 s each on 16 vCPUs (AMD EPYC, Intel Xeon)."]}